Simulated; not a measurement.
{"formula": "K4PuO6", "space_group": "R-3c", "property": "electric field gradients and quadrupole couplings", "method": {"name": "r²SCAN", "program": "dft", "known_error": "In our tests on 74 crystals, none a known magnet or with a U, 83 quadrupole couplings lay typically 10% from the measured ones, but small ones can be far off, and in four salts with nearly degenerate d orbitals Fe's Mössbauer splittings were mostly 1.6 to 3 times too large."}, "notes": ["The gradients are for atoms at rest. Vzz is the tensor's principal value of largest size. A coupling is the size of eQVzz/h, for the isotope's tabulated quadrupole moment Q (Stone, IAEA, INDC(NDS)-0833, 2021). A site's number counts its element's sites in the structure's order.", "Spin–orbit coupling is left out, which can move the gradients at and beside Pu. In our tests it moved some heavy elements' by next to nothing, and Bi's in Bi₂Se₃ by over half.", "The gradients are those of the magnetic state, whose order, uneven filling of the orbitals or slight distortion can give a site a gradient or an asymmetry that the structure's symmetry forbids. Where it makes a site's atoms differ, the largest is given. An NQR line leaves out the hyperfine field of that order, which would split it.", "The remaining notes are on the crystal's structure and ground state.", "With spin–orbit coupling a gap in r²SCAN is usually too narrow, so it needn't be nearer the real one than the gap without.", "r²SCAN can choose the wrong magnetic order, or give one to a crystal that really has none."], "caution": "The crystal's structure or ground state is in some doubt; see the notes after the results.", "values": {"sites": {"K1": {"Vzz_1e21_V_per_m2": -6.69, "asymmetry": 0.0, "Vzz_axis": "along c", "isotope": "39K", "quadrupole_coupling_size_MHz": 9.76, "highest_NQR_line_MHz": 4.88}, "K2": {"Vzz_1e21_V_per_m2": -2.63, "asymmetry": 0.05, "Vzz_axis": "at 27° to its shortest bond (to O)", "isotope": "39K", "quadrupole_coupling_size_MHz": 3.84, "highest_NQR_line_MHz": 1.92}, "Pu": {"Vzz_1e21_V_per_m2": null}, "O": {"Vzz_1e21_V_per_m2": 6.46, "asymmetry": 0.02, "isotope": "17O", "quadrupole_coupling_size_MHz": 4.0, "highest_NQR_line_MHz": 1.2}}}, "structure": {"cell": {"a": 10.258, "c": 13.209}, "sites": [["K", "6a", 0, 0, 0.25], ["K", "18e", 0.3507, 0, 0.25], ["Pu", "6b", 0, 0, 0], ["O", "36f", 0.0176, 0.1622, 0.4116]], "relaxed_in": "r²SCAN", "starting_structure": "a calculated one from the Alexandria database"}, "ground_state": {"method": "r²SCAN", "program": "dft", "energy_above_hull_meV_per_atom": 71, "magnetic_order": "ferrimagnetic", "kind_of_order_is_decided_in_this_method": false}, "notes_on_the_results": {"notes": ["In 10²¹ V/m², Vzz comes out as +57.7 (asymmetry 0.00) at Pu. That isn't given as a value, since the f shell may be partly filled, and this calculation can't be relied on for which of its orbitals are filled.", "The remaining notes are on the crystal's structure and ground state.", "The magnetic order is undecided, since the lowest states are too close to rank with confidence.", "The gap depends on the order: in r²SCAN and on the same k-points, another state, with opposed spins and no net moment, has a gap that is 0.07 eV wider.", "The magnetic order is in doubt, since the runs that ranked the orders may have filled the orbitals differently.", "Where a spin is spread over several atoms, as here, the gap in r²SCAN was typically about half of HSE06's in our tests."]}, "run_times": {"this_property": ["r²SCAN single point with electric field gradients (22 atoms, 108 k-points, spin-polarised): 35 s on 16 vCPUs (Intel Xeon)."]}}